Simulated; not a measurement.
{"formula": "CdC4N2H4Cl2", "space_group": "C2/m", "property": "point defect", "of": {"defect": "Cl vacancy"}, "method": {"name": "r²SCAN+rVV10 supercell at one k-point, searched from several starting structures in PBEsol, corrected for its size, and set against HSE06's band edges", "program": "VASP 6.6.1, with our DFT code for the band edges and the permittivity, and pydefect 0.10.1 for the correction", "known_error": "Seven anion vacancies' levels were 0.6 eV from measured ones on average; formation energies were 0.5 eV off for Schottky and Frenkel pairs, nearly all in halides, and a like calculation of neutral oxygen vacancies was 0.8 eV off."}, "notes": ["Charges from +3 to −1 were calculated, in a supercell of 78 atoms whose images lie 9.9 Å apart. There, at one mean-value k-point, away from Γ, VASP relaxed 14 defect structures with PBEsol, and then, with r²SCAN+rVV10, the best at each charge that the defect held. A relaxation stops, often at its first step in the second functional, once it is predicted to gain under 4 meV more in the first or 8 meV in the second, and that gain is counted. One that runs out of steps may have up to 50 meV left. The size correction (after Kumagai and Oba) uses a static permittivity of 4.3 to 5.3 by axis.", "The remaining notes are on the crystal's structure and ground state.", "The gap in r²SCAN+rVV10 is typically 20 to 30% too narrow, by our tests."], "caution": "Some of these results are doubtful; see the notes after them.", "structure": {"cell": {"a": 11.722, "b": 7.524, "c": 3.725, "beta": 94.37}, "sites": [["Cd", "2a", 0, 0, 0], ["C", "8j", 0.0912, 0.4078, 0.9104], ["N", "4g", 0, 0.3164, 0], ["H", "8j", 0.1647, 0.3332, 0.8348], ["Cl", "4i", 0.1578, 0, 0.537]], "relaxed_in": "r²SCAN+rVV10", "starting_structure": "a measured one from the Crystallography Open Database"}, "values": {"host_band_gap_eV": 3.85, "stable_charges": [1, 0], "further_charges_may_be_stable": true, "transition_levels": [{"charges": "+1/0", "above_valence_band_eV": null, "below_conduction_band_eV": null}], "formation_energy_with_fermi_level_at_valence_band_top_eV": {"+1": -1.65, "0": null, "-1": 5.18}, "formation_energy_with_fermi_level_in_mid_gap_eV": 0.28, "growth_for_these_energies": {"chemical_potentials_from_elements_at_0_K_eV": {"Cl": -2.04}, "in_equilibrium_with": ["the phases into which the crystal would decompose, in its place", "elemental C", "solid CdCl₂ from the Materials Project", "solid Cd(NH₃)₂Cl₂ from the Materials Project", "solid CdCN₂ from the Materials Project"]}, "opposite_growth": {"chemical_potentials_from_elements_at_0_K_eV": {"Cl": -1.74}, "in_equilibrium_with": ["the phases into which the crystal would decompose, in its place", "solid CdCl₂ from the Materials Project", "solid Cd(NH₃)₂Cl₂ from the Materials Project", "solid NH₄CdCl₃ from the Materials Project"], "adds_to_formation_energy_eV": 0.3}, "unpaired_electrons": {"+1": 0, "0": 1}}, "ground_state": {"method": "r²SCAN+rVV10", "program": "our DFT code", "energy_above_hull_meV_per_atom": 196, "magnetic_order": "none"}, "notes_on_the_results": {"notes": ["Aligned by the mean electrostatic potential, HSE06's valence-band top lies 0.56 eV below r²SCAN+rVV10's, and its conduction-band bottom 0.48 eV above r²SCAN+rVV10's, whose gap is 2.81 eV with the supercell's settings. Unless it is said below, a deep level stays put while those edges move, so its depth changes by that edge's shift.", "It isn't known whether the defect can turn negative.", "At a charge of +1, its 2 nearest Cd (at first 2.62 Å away) move about 0.3 Å outwards, and its 4 nearest H (at first 2.74 to 2.87 Å away) move by under 0.05 Å on average. At a charge of 0 the defect has the localised electron. 30% of its orbital is on one N, with 30% on another N and 32% in all on four C nearby. The first N's 2 bonds to C, of 1.34 Å, lengthen by 0.04 Å, and its bond to Cd, of 2.37 Å, shortens by 0.13 Å. Farther out, four H at 3.49 to 4.37 Å move most, by 0.16 to 0.18 Å.", "At a charge of −1 it or the atoms near it can rearrange, but the best such structure that was found misses being stable by 0.28 eV where it comes nearest: its 2 nearest Cd (at first 2.62 Å away) move about 0.5 Å inwards, and its 4 nearest H (at first 2.74 to 2.87 Å away) move about 0.05 Å outwards.", "By these energies the crystal can't form from Cl₂, H₂ and N₂ at 1000 K and 1 bar (−1.20 eV for Cl, −0.71 eV for H and −1.03 eV for N), so, of the growths that its competing phases allow, the one that needs the least of those gases is taken, whether or not it is the best. These energies put the crystal 194 meV per atom above its competing phases of other formulas, so it is taken as level with them, which narrows the chemical potentials' range or fixes them.", "The following capture's numbers are only for information, and aren't settled, since the energy of one of its two charges isn't. At a charge of 0 the defect can capture a hole from the valence-band top, which frees 2.70 eV. The atoms then move, by 2.6 amu^½ Å in mass-weighted distance, and give 0.58 eV to phonons, so the emission peaks at 2.12 eV. Of that relaxation, 0.21 eV is the correction for the cell's size, mostly for the ions' polarisation beyond it. The motion and its forces are only those within the cell. By the forces that set off that motion, the phonons' mean energy is 122 meV, and so the Huang–Rhys factor is 4.8. That makes the band 0.63 eV wide at half its height in the cold, and 0.63 eV at 300 K. The two states' parabolas cross 1.9 eV up, which is the classical barrier to capture without light. Any error in HSE06's gap passes into these energies.", "At a charge of 0 the electron is loosely trapped. In our tests such ones came out up to 1.1 eV deeper than in HSE06, so that charge's energy and levels aren't settled.", "These numbers aren't settled, and are only for information. With the Fermi level at the valence-band top, the formation energy came out at 1.06 eV at a charge of 0. A localised carrier's energy is from an orbital of the distorted cell without it, and moves with its band edge from r²SCAN to HSE06. Counted from the valence-band top, the runs put the level (+1/0) at 2.70 eV.", "With the Fermi level less than 1.65 eV above the valence-band top its energy is below zero, so it would form until it had pushed the Fermi level back. No growth is in equilibrium with so unstable a crystal. Its own atoms' chemical potentials are on average 0.19 eV higher than those that are used, and one element's may be many times that, which would shift the formation energies, but not the levels.", "HSE06 often makes so wide a gap too narrow, by a few tenths of an eV or, in the widest, by over 2 eV, so levels may lie further from one edge or both than is given, and one just inside the true gap may be missed. The edges' error also passes into the formation energies of charged states, and of those with a shallow or localised carrier."]}, "run_times": {"this_property": ["Our DFT code, r²SCAN single point, 2 runs (13 atoms): 7 s (54 k-points) and 14 s (240 k-points) on 4 vCPUs (AMD EPYC).", "Our DFT code, r²SCAN single point with band energies (13 atoms, 54 k-points, bands at 118 k-points): 6 s on 16 vCPUs (AMD EPYC).", "Our DFT code, r²SCAN single point with band energies, 2 runs (13 atoms, 54 k-points): 6 s (bands at 35 k-points) and 6 s (bands at 15 k-points) on 4 vCPUs (AMD EPYC).", "Our DFT code, HSE06 single point with band energies (13 atoms, 54 k-points, bands at 4 k-points): 40 s on 16 vCPUs (Intel Xeon).", "Our DFT code, r²SCAN single point with band energies (13 atoms, 135 k-points, bands at 4 k-points): 11 s on 4 vCPUs (AMD EPYC).", "Our DFT code, r²SCAN DFPT Γ-point phonons, permittivity and Born charges with their ground state (13 atoms, 54 k-points, further k-points of its own for the field's response): 19 s on 16 vCPUs (AMD EPYC).", "pydefect, finite-size charge corrections, 22 runs: 2 to 6 s each on 4 vCPUs (AMD EPYC), summing to 63 s.", "Its runs, timed or not, include those on the perfect crystal, and any on an element, but not those behind its hull of competing phases."]}}